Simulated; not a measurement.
{"material": "amorphous Nb₂Zr₂O₉ on monolayer WSe₂", "family": "amorphous insulators on monolayer channels", "design": {"channel": "WSe2", "host": "Zr", "guest": "Nb", "share": 0.5, "nitrogen": 0}, "what": "one periodic stack of amorphous Nb₂Zr₂O₉ and monolayer WSe₂, with two interfaces", "formula": "Nb18W12Zr18H8O85Se24", "method": "A stack is periodic, with one perfect trigonal prismatic sheet of 12 formula units between the two faces of a film of the insulator. The film was melted and quenched alone by the learned potential PET-MAD, with every mass set to 25 u, and four hydrogens on each face, which extra anions balance (two H₂O in an oxide). Restraints kept it within 21 Å, the anions apart, and each hydrogen on an anion near its face. That potential, with D3's dispersion, laid the sheet on the film and set the stack's height. Then r²SCAN+rVV10 relaxed its atoms for up to about eight steps at Γ, and r²SCAN at one other k-point lined up the sheet and the film's middle by the potentials at their atoms. The insulator's edges are medians over 6 cells of the glass alone, which PET-MAD quenched and r²SCAN relaxed. They are from PBE0 with 1/ε∞ of exact exchange, in one snapshot of PET-MAD's zero-point and 300 K vibrations. The sheet is cut from the 2H crystal, as r²SCAN+rVV10 relaxes that. Its edges are the free sheet's in HSE06, each moved as spin–orbit coupling moves r²SCAN's. The code is our DFT code, but for the crystal, the spin–orbit shifts and the glass's ε∞, which are VASP's.", "check_against_measurements": {"summary": "This method failed its check, against 20 barriers for holes by photoemission on MoS₂ and WS₂ of one or more layers. A change of insulator was 1.31 eV off (root mean square), where 0.5 was allowed and predicting no change gives 1.28. The values were 1.0 eV off, and the worst, one each of TiO₂ and ZnO, 2.5 eV. Three changes of channel on silica were 0.95 eV off, against 0.57. Six conduction edges by internal photoemission were from 0.4 eV too low to 1.4 eV too high. These figures are from before hydrogen was tethered to the anions in the melt. The channel's gap, which the barrier for electrons subtracts, is unchecked, as are the density, the permittivity and the bonds.", "properties": {}}, "caveats": ["The barriers rest on the dipoles of the film's faces, which the potential and the assumed amount of hydrogen set, and the standard errors leave that out. The potential feels no long-range field, and nothing keeps a film unpolarised. So a stack's barriers are for the film's middle, between faces whose own can differ by 2 eV. An insulator that is grown on a sheet may meet it quite differently, and its screening of the sheet's gap isn't included.", "A stack has a gap if r²SCAN gives it over 0.3 eV at its one k-point. The others are averaged in, and the mean is unsound if they are the majority.", "By our own rule, a cell is partly crystallised if its cations' strongest Bragg peak is over half a perfect crystal's. Glassy ones have 0.15 to 0.4 of it, and some lie between.", "The hybrid's gaps of these glasses can miss those of real films by about 2 eV either way. Silica's is 9.9 eV against a measured 8.9 (Afanas'ev and Stesmans, 2000).", "The quick quench leaves defects in some films, such as molecules of water, or silicon with under four anions."], "this_stack": {"electron_barrier_ev": 0.088, "hole_barrier_ev": 3.492, "r2scan_gap_at_one_k_point_ev": 1.196}, "mean_of_all_stacks": {"electron_barrier_ev": 0.132, "hole_barrier_ev": 3.449, "percent_with_a_gap": 100.0}, "partly_crystallised": false, "strongest_bragg_peak_of_the_cations": 0.285, "closest_pair_across_without_hydrogen": {"atoms": "Se–O", "angstrom": 3.07}, "hydrogens_on_no_anion": 0, "oxygens_with_two_or_more_hydrogens": 1, "quench_ps": 14.7, "structure_from_learned_potential": {"lattice_angstrom": [[11.424, 0.0, 0.0], [-5.712, 9.894, 0.0], [0.0, 0.0, 25.127]], "sites_fractional": [["W", 0.1902, 0.6877, 0.0676], ["Se", 0.8586, 0.3558, 0.0016], ["Se", 0.858, 0.3553, 0.1338], ["W", 0.3582, 0.022, 0.0687], ["Se", 0.0243, 0.689, 0.0019], ["Se", 0.0243, 0.6878, 0.1345], ["W", 0.1923, 0.1907, 0.0692], ["Se", 0.8596, 0.8553, 0.0012], ["Se", 0.857, 0.8555, 0.1339], ["W", 0.3582, 0.5226, 0.0681], ["Se", 0.0271, 0.1897, 0.0017], ["Se", 0.0235, 0.1885, 0.134], ["W", 0.5246, 0.8554, 0.067], ["Se", 0.1918, 0.5221, 0.0014], ["Se", 0.1913, 0.5223, 0.1342], ["W", 0.525, 0.3563, 0.0685], ["Se", 0.1915, 0.0233, 0.0046], ["Se", 0.1908, 0.0219, 0.135], ["W", 0.6918, 0.6888, 0.0673], ["Se", 0.3583, 0.3557, 0.0027], ["Se", 0.3592, 0.3574, 0.1354], ["W", 0.8586, 0.0221, 0.0671], ["Se", 0.5245, 0.6882, 0.0011], ["Se", 0.5263, 0.6901, 0.133], ["W", 0.6917, 0.1892, 0.0676], ["Se", 0.3568, 0.856, 0.0015], ["Se", 0.3571, 0.8534, 0.1332], ["W", 0.8582, 0.5223, 0.0679], ["Se", 0.5235, 0.1887, 0.0022], ["Se", 0.5258, 0.1891, 0.1343], ["W", 0.0237, 0.8542, 0.0687], ["Se", 0.6911, 0.5212, 0.0016], ["Se", 0.6923, 0.5235, 0.1342], ["W", 0.0254, 0.3561, 0.0679], ["Se", 0.6917, 0.0228, 0.001], ["Se", 0.6926, 0.0222, 0.1327], ["O", 0.3401, 0.1923, 0.5553], ["O", 0.3606, 0.3101, 0.3271], ["O", 0.4335, 0.0738, 0.6125], ["O", 0.2875, 0.4384, 0.6483], ["O", 0.6477, 0.7749, 0.5146], ["Nb", 0.7878, 0.7995, 0.4691], ["Zr", 0.0637, 0.6524, 0.3844], ["Nb", 0.8491, 0.9289, 0.3503], ["O", 0.699, 0.7793, 0.3925], ["O", 0.7407, 0.41, 0.5076], ["O", 0.8634, 0.5769, 0.3633], ["Nb", 0.1866, 0.6207, 0.7877], ["O", 0.5921, 0.5409, 0.2929], ["O", 0.162, 0.8622, 0.391], ["O", 0.6896, 0.3825, 0.8297], ["Nb", 0.856, 0.4216, 0.8086], ["O", 0.9511, 0.1262, 0.3754], ["O", 0.2293, 0.6811, 0.7216], ["Nb", 0.269, 0.2229, 0.8345], ["O", 0.8455, 0.7885, 0.3134], ["O", 0.5593, 0.1172, 0.7266], ["O", 0.9472, 0.8681, 0.5077], ["O", 0.0016, 0.4783, 0.5533], ["Nb", 0.9206, 0.7464, 0.6709], ["O", 0.1693, 0.2491, 0.58], ["O", 0.8764, 0.2832, 0.837], ["O", 0.3917, 0.4117, 0.8305], ["O", 0.1708, 0.0311, 0.8036], ["O", 0.1501, 0.3437, 0.399], ["O", 0.8852, 0.2486, 0.4962], ["O", 0.3989, 0.3288, 0.4514], ["O", 0.9047, 0.2072, 0.2471], ["O", 0.9336, 0.2635, 0.6087], ["O", 0.0334, 0.4386, 0.7627], ["Zr", 0.138, 0.4111, 0.5839], ["Nb", 0.775, 0.4495, 0.4343], ["O", 0.5236, 0.9816, 0.2365], ["O", 0.2432, 0.7914, 0.8192], ["O", 0.9121, 0.2213, 0.7086], ["Zr", 0.4008, 0.0359, 0.5359], ["Zr", 0.1441, 0.2231, 0.3351], ["Nb", 0.6979, 0.1063, 0.4609], ["O", 0.9279, 0.0154, 0.5907], ["Zr", 0.9242, 0.399, 0.6767], ["O", 0.426, 0.2455, 0.6949], ["O", 0.1992, 0.3664, 0.2789], ["O", 0.9448, 0.9059, 0.4113], ["O", 0.4725, 0.6315, 0.7114], ["O", 0.5409, 0.9677, 0.4272], ["Zr", 0.7061, 0.6144, 0.3553], ["O", 0.6246, 0.1368, 0.522], ["O", 0.758, 0.6248, 0.4491], ["O", 0.1516, 0.2076, 0.7566], ["O", 0.5722, 0.4818, 0.7555], ["O", 0.1093, 0.2569, 0.8514], ["O", 0.7004, 0.9417, 0.3138], ["O", 0.1149, 0.1261, 0.4904], ["O", 0.1126, 0.5057, 0.6511], ["O", 0.4236, 0.0721, 0.3507], ["Nb", 0.4867, 0.5686, 0.783], ["Nb", 0.4567, 0.7233, 0.5359], ["O", 0.265, 0.7331, 0.4251], ["O", 0.2024, 0.1212, 0.3904], ["O", 0.7321, 0.2598, 0.4192], ["O", 0.5561, 0.4709, 0.6429], ["Zr", 0.4167, 0.2315, 0.3855], ["Zr", 0.3266, 0.6425, 0.6603], ["O", 0.4344, 0.8719, 0.5308], ["O", 0.1708, 0.3827, 0.4982], ["O", 0.0069, 0.0484, 0.2908], ["Nb", 0.4171, 0.0098, 0.6822], ["O", 0.7029, 0.9878, 0.6495], ["O", 0.1404, 0.5565, 0.3525], ["Zr", 0.5701, 0.2999, 0.7484], ["Zr", 0.0107, 0.2053, 0.4535], ["O", 0.7854, 0.7051, 0.6162], ["Zr", 0.3573, 0.314, 0.6309], ["Nb", 0.6185, 0.6473, 0.6514], ["O", 0.5225, 0.7111, 0.6117], ["O", 0.9978, 0.6051, 0.8228], ["O", 0.9349, 0.5987, 0.6777], ["O", 0.4627, 0.6906, 0.2561], ["Zr", 0.9792, 0.2249, 0.7843], ["Zr", 0.1285, 0.9713, 0.4497], ["O", 0.9405, 0.9954, 0.7032], ["O", 0.7486, 0.729, 0.711], ["O", 0.3185, 0.5801, 0.8041], ["O", 0.8861, 0.7871, 0.8404], ["Zr", 0.3995, 0.4972, 0.2917], ["O", 0.7721, 0.3533, 0.6215], ["Zr", 0.0935, 0.8313, 0.8261], ["O", 0.7821, 0.3795, 0.7373], ["O", 0.0597, 0.8731, 0.6305], ["Nb", 0.5241, 0.8569, 0.2861], ["O", 0.4114, 0.5752, 0.3617], ["Zr", 0.105, 0.0323, 0.5752], ["O", 0.6155, 0.4045, 0.388], ["Zr", 0.817, 0.8523, 0.7771], ["O", 0.6282, 0.727, 0.8096], ["O", 0.8549, 0.0304, 0.799], ["O", 0.964, 0.5241, 0.4435], ["O", 0.3962, 0.6251, 0.4749], ["O", 0.2715, 0.1774, 0.9002], ["O", 0.1238, 0.8871, 0.9002], ["O", 0.4372, 0.2039, 0.8122], ["O", 0.2528, 0.9702, 0.7148], ["Nb", 0.3666, 0.9235, 0.3981], ["Zr", 0.2679, 0.5503, 0.4103], ["Nb", 0.1291, 0.0438, 0.7226], ["O", 0.2893, 0.6174, 0.5764], ["O", 0.9956, 0.8371, 0.7469], ["O", 0.1866, 0.1233, 0.6542], ["Nb", 0.8757, 0.0848, 0.6484], ["O", 0.3969, 0.8329, 0.3341], ["Nb", 0.8309, 0.3437, 0.5536], ["O", 0.1953, 0.9424, 0.5264], ["O", 0.4107, 0.8511, 0.6641], ["O", 0.3633, 0.0563, 0.4507], ["O", 0.4168, 0.4548, 0.5563], ["Nb", 0.3061, 0.3222, 0.5119], ["O", 0.8033, 0.0169, 0.4591], ["H", 0.9891, 0.289, 0.2549], ["H", 0.4764, 0.0311, 0.2404], ["H", 0.8453, 0.1949, 0.2764], ["H", 0.9685, 0.0754, 0.2619], ["H", 0.5006, 0.2366, 0.8418], ["H", 0.1738, 0.9837, 0.9074], ["H", 0.8531, 0.7819, 0.876], ["H", 0.0848, 0.2571, 0.888]]}, "structure_after_r2scan": {"lattice_angstrom": [[11.424, 0.0, 0.0], [-5.712, 9.894, 0.0], [0.0, 0.0, 25.127]], "sites_fractional": [["W", 0.2309, 0.682, 0.0718], ["Se", 0.8985, 0.3492, 0.0061], ["Se", 0.8986, 0.3509, 0.1389], ["W", 0.3993, 0.0163, 0.0732], ["Se", 0.0648, 0.6836, 0.0055], ["Se", 0.0652, 0.6828, 0.1387], ["W", 0.2326, 0.1837, 0.0734], ["Se", 0.8996, 0.8506, 0.0059], ["Se", 0.8986, 0.8493, 0.1392], ["W", 0.3988, 0.5166, 0.0725], ["Se", 0.066, 0.1827, 0.0066], ["Se", 0.0653, 0.1829, 0.1394], ["W", 0.5652, 0.8494, 0.0723], ["Se", 0.2313, 0.5149, 0.0058], ["Se", 0.2317, 0.5167, 0.1389], ["W", 0.5655, 0.3503, 0.0729], ["Se", 0.2338, 0.0177, 0.0077], ["Se", 0.232, 0.016, 0.1398], ["W", 0.7328, 0.6833, 0.0722], ["Se", 0.3985, 0.3494, 0.0064], ["Se", 0.3994, 0.3514, 0.1398], ["W", 0.8985, 0.0161, 0.0729], ["Se", 0.5654, 0.6829, 0.0057], ["Se", 0.5669, 0.6833, 0.1385], ["W", 0.7321, 0.183, 0.073], ["Se", 0.3985, 0.8502, 0.0059], ["Se", 0.3963, 0.8465, 0.1382], ["W", 0.8985, 0.5167, 0.0722], ["Se", 0.5655, 0.1832, 0.0066], ["Se", 0.5658, 0.1839, 0.1394], ["W", 0.0655, 0.8499, 0.0727], ["Se", 0.7313, 0.5157, 0.0058], ["Se", 0.7327, 0.5174, 0.139], ["W", 0.0649, 0.3493, 0.0729], ["Se", 0.7324, 0.0168, 0.0063], ["Se", 0.7316, 0.0155, 0.1394], ["O", 0.3174, 0.1776, 0.5513], ["O", 0.3578, 0.3072, 0.3263], ["O", 0.399, 0.061, 0.6128], ["O", 0.2638, 0.4242, 0.6468], ["O", 0.6478, 0.7729, 0.517], ["Nb", 0.7799, 0.7948, 0.4668], ["Zr", 0.0628, 0.6446, 0.3826], ["Nb", 0.8503, 0.9237, 0.3464], ["O", 0.6962, 0.7794, 0.3901], ["O", 0.7339, 0.4083, 0.5021], ["O", 0.8592, 0.5648, 0.363], ["Nb", 0.1664, 0.6331, 0.7852], ["O", 0.5874, 0.5422, 0.2952], ["O", 0.1605, 0.8554, 0.3897], ["O", 0.678, 0.4272, 0.8279], ["Nb", 0.8298, 0.4416, 0.8029], ["O", 0.9486, 0.116, 0.3745], ["O", 0.2165, 0.6875, 0.7186], ["Nb", 0.2501, 0.2414, 0.8277], ["O", 0.8517, 0.7801, 0.3143], ["O", 0.5203, 0.1282, 0.7174], ["O", 0.9387, 0.8675, 0.5068], ["O", 0.9892, 0.4772, 0.5484], ["Nb", 0.9007, 0.7446, 0.6713], ["O", 0.1506, 0.2469, 0.5732], ["O", 0.8451, 0.3002, 0.832], ["O", 0.3883, 0.4351, 0.8328], ["O", 0.1797, 0.0486, 0.7978], ["O", 0.1422, 0.3371, 0.3955], ["O", 0.8788, 0.2437, 0.4969], ["O", 0.3902, 0.3252, 0.4487], ["O", 0.9206, 0.2163, 0.25], ["O", 0.92, 0.2675, 0.607], ["O", 0.0103, 0.4518, 0.7587], ["Zr", 0.1221, 0.4104, 0.5799], ["Nb", 0.7735, 0.4343, 0.4289], ["O", 0.5191, 0.9908, 0.2438], ["O", 0.2308, 0.8067, 0.8133], ["O", 0.8922, 0.2297, 0.7069], ["Zr", 0.3844, 0.0234, 0.5349], ["Zr", 0.1408, 0.2188, 0.3323], ["Nb", 0.6921, 0.0984, 0.4643], ["O", 0.9056, 0.0174, 0.5873], ["Zr", 0.9096, 0.4083, 0.6767], ["O", 0.332, 0.2219, 0.7077], ["O", 0.1985, 0.3644, 0.2781], ["O", 0.9396, 0.8965, 0.4099], ["O", 0.4414, 0.6292, 0.7147], ["O", 0.5331, 0.9618, 0.4326], ["Zr", 0.7053, 0.6118, 0.356], ["O", 0.6202, 0.1392, 0.5243], ["O", 0.7535, 0.6237, 0.4463], ["O", 0.1227, 0.2106, 0.7589], ["O", 0.5555, 0.507, 0.7467], ["O", 0.1084, 0.3077, 0.8439], ["O", 0.7044, 0.9328, 0.3084], ["O", 0.1069, 0.1227, 0.4852], ["O", 0.0976, 0.5069, 0.6474], ["O", 0.4169, 0.063, 0.3503], ["Nb", 0.4676, 0.5872, 0.7878], ["Nb", 0.4609, 0.7203, 0.5405], ["O", 0.2596, 0.7256, 0.4264], ["O", 0.199, 0.1131, 0.3867], ["O", 0.7294, 0.2464, 0.4175], ["O", 0.5232, 0.4117, 0.6561], ["Zr", 0.4122, 0.2265, 0.3836], ["Zr", 0.3082, 0.6335, 0.6596], ["O", 0.4366, 0.8688, 0.5355], ["O", 0.17, 0.3875, 0.4927], ["O", 0.0019, 0.044, 0.2876], ["Nb", 0.3864, 0.9855, 0.6793], ["O", 0.6877, 0.0012, 0.648], ["O", 0.1458, 0.5544, 0.352], ["Zr", 0.5324, 0.3132, 0.7334], ["Zr", 0.0043, 0.2049, 0.4506], ["O", 0.7433, 0.6407, 0.6273], ["Zr", 0.3211, 0.2924, 0.6283], ["Nb", 0.5843, 0.601, 0.6659], ["O", 0.5128, 0.675, 0.6169], ["O", 0.9832, 0.6235, 0.8169], ["O", 0.9358, 0.6116, 0.6866], ["O", 0.4509, 0.6863, 0.2558], ["Zr", 0.9538, 0.2401, 0.7842], ["Zr", 0.1234, 0.9663, 0.4458], ["O", 0.9322, 0.0115, 0.7014], ["O", 0.7341, 0.7471, 0.7083], ["O", 0.3013, 0.5971, 0.8058], ["O", 0.8804, 0.8166, 0.8389], ["Zr", 0.3948, 0.4996, 0.2939], ["O", 0.7664, 0.3695, 0.6187], ["Zr", 0.0828, 0.8489, 0.8235], ["O", 0.7487, 0.3842, 0.7329], ["O", 0.015, 0.8514, 0.6198], ["Nb", 0.5252, 0.8555, 0.2849], ["O", 0.4045, 0.567, 0.3662], ["Zr", 0.0737, 0.0181, 0.5674], ["O", 0.6129, 0.3962, 0.3866], ["Zr", 0.8071, 0.8726, 0.7743], ["O", 0.6181, 0.7453, 0.8083], ["O", 0.8349, 0.0459, 0.7982], ["O", 0.9633, 0.5085, 0.4396], ["O", 0.3991, 0.6263, 0.479], ["O", 0.2265, 0.1825, 0.8923], ["O", 0.1128, 0.9019, 0.8976], ["O", 0.4333, 0.2482, 0.807], ["O", 0.2197, 0.9492, 0.7062], ["Nb", 0.3638, 0.9168, 0.3983], ["Zr", 0.2625, 0.5421, 0.4155], ["Nb", 0.1298, 0.0626, 0.7195], ["O", 0.2841, 0.6108, 0.5755], ["O", 0.9824, 0.8543, 0.7459], ["O", 0.1512, 0.1016, 0.6442], ["Nb", 0.8611, 0.0902, 0.6468], ["O", 0.413, 0.8317, 0.3395], ["Nb", 0.8177, 0.3428, 0.5519], ["O", 0.1835, 0.9298, 0.5219], ["O", 0.4039, 0.8406, 0.6576], ["O", 0.3595, 0.0522, 0.4502], ["O", 0.4103, 0.4392, 0.5588], ["Nb", 0.3, 0.3181, 0.5101], ["O", 0.7982, 0.012, 0.4593], ["H", 0.0071, 0.3004, 0.2521], ["H", 0.4765, 0.0408, 0.2566], ["H", 0.8592, 0.2305, 0.2716], ["H", 0.9636, 0.08, 0.2618], ["H", 0.504, 0.3048, 0.8328], ["H", 0.1465, 0.997, 0.9049], ["H", 0.8534, 0.8111, 0.8757], ["H", 0.1015, 0.33, 0.8803]]}, "definitions": "The barrier for holes is the channel's valence edge less the insulator's, and that for electrons is the insulator's conduction edge less the channel's. By our own rule, the glass's valence edge passes over one filled level for every 20 anions, which in oxides usually puts it 0.2 to 0.7 eV under the highest, and with nitrogen can put it further. Its conduction edge passes over up to as many empty levels that are spread over fewer than ten atoms.", "run_times": ["r²SCAN and HSE06 on the channel in our DFT code, 2 runs (3 to 12 atoms): 24 to 45 s each on 16 vCPUs (AMD EPYC, Intel Xeon).", "melt, quench and vibrations of the glass with PET-MAD, 6 runs (104 atoms): 1,375 to 3,407 s each on 4 vCPUs (AMD EPYC).", "r²SCAN relaxation of the glass in our DFT code, 6 runs (104 atoms): 131 to 710 s each on 16 vCPUs (AMD EPYC, Intel Xeon).", "levels of the glass in our DFT code, once with HSE06 and twice with dielectric-dependent PBE0, 6 runs (104 atoms): 234 to 483 s each on 16 vCPUs (AMD EPYC, Intel Xeon).", "melt and quench of the film with PET-MAD, 16 runs (129 atoms): 1,500 to 3,827 s each on 4 vCPUs (AMD EPYC, Intel Xeon).", "relaxation of the sheet on the film with PET-MAD and D3, 16 runs (165 atoms): 243 to 749 s each on 4 vCPUs (AMD EPYC, Intel Xeon).", "r²SCAN+rVV10 relaxation of the stack in our DFT code, 16 runs (165 atoms): 70 to 288 s each on 16 vCPUs (AMD EPYC, Intel Xeon)."]}